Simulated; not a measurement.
{"material": "amorphous P₁₃Te₆₅Se₂₂", "family": "selector and phase-change alloys", "design": {"base": "Te", "second": "Se", "second_percent": 22, "third": "P", "third_percent": 13, "fourth": null, "fourth_percent": 0}, "nominal_atomic_percent": {"P": 13.0, "Se": 22.0, "Te": 65.0}, "method": "One cell of this glass, which learned potentials quenched from the melt and DFT then relaxed. One cell's values scatter about the glass's. The melts were cooled under a load, which was chosen to bring six trial glasses near their measured densities. So fast a quench leaves more disorder than a real glass has, and the composition may really crystallise or unmix. VASP then calculated the cells in r²SCAN+rVV10 at one k-point, without spin. A cell counts as relaxed if no force is over 0.15 eV/Å. A learned potential proposes how the ions follow a strain or a field, and directions in which it slides are pinned. That can leave one cell's modulus a fifth too high. The moduli are Voigt's averages, an upper bound. Neighbours are counted within 0.4 Å of the sum of their covalent radii but not across four-membered rings, and their means are over the atoms. The mean bond length averages each kind of bond's median. The formation energy is from the elements' crystals and molecules, whose runs had their own cutoff and k-meshes, with no correction. The electrons' responses are plain r²SCAN's. The spectrum is of independent electrons on a finer mesh, with the empty bands raised by HSE06's shift. Tauc's line is fitted where α is 100,000 to 400,000 per cm. The index is at 1550 nm, from that spectrum alone. The index leaves out the defects' absorption, below the Tauc gap or under 0.25 eV in r²SCAN. A nearly gapless cell's index can be a fifth from the others'.", "check_against_measurements": {"summary": "Against measurements on chalcogenide films and glasses, this method's mean error, and its root-mean-square error in a change, were: density 3% low and 4% (32 cases, and 1 with no value); Young's modulus 14% low and 20% (32 cases); index 7% high and 11% (18 cases); dielectric constant κ 4% high and 24% (8 cases, and 2 with no value); Tauc gap 22% low and 29% (27 cases). Over amorphous materials of all sorts, they were 1% high and 2% for 50 bond lengths, and 1% high and 13% for 53 coordination numbers. Between like materials the Tauc gap did no better than predicting no change. There were too few cases to judge dielectric constant κ. No formation energy or thermal conductivity was compared.", "properties": {"density": {"bar": "met", "least_change_taken_as_resolved": "10%"}, "Young's modulus": {"bar": "missed, with an error in a change of 20%, against a bar of 13% and 44% for predicting no change", "least_change_taken_as_resolved": "22%"}, "refractive index": {"bar": "missed, with an error in a change of 11%, against a bar of 3.5% and 22% for predicting no change", "least_change_taken_as_resolved": "13%"}, "mean bond length": {"bar": "missed, with an error in a change of 2.7% among films, against a bar of 2% and 22% for predicting no change", "least_change_taken_as_resolved": "4%"}, "mean coordination number": {"bar": "missed, with an error in a change of 13% (15% among films), against a bar of 10% and 69% for predicting no change", "least_change_taken_as_resolved": "17%"}}, "failed": {"Tauc gap, between like materials": "an error in a change of 29%, against a bar of 9% and 24% for predicting no change"}}, "atoms_in_the_cell": {"P": 14, "Se": 23, "Te": 68}, "density_g_per_cm3": 5.153, "youngs_modulus_gpa": 20.0, "mean_coordination": 2.286, "mean_bond_length_angstrom": 2.654, "formation_energy_ev_per_atom": 0.101, "refractive_index": 4.417, "tauc_gap_ev": 0.616, "bulk_modulus_gpa": 14.905, "shear_modulus_gpa": 7.835, "hse06_gap_between_levels_at_gamma_ev": 0.56, "failures": ["It gave no response to a field. Its Born charges missed their sum rule by over 0.1 e an atom, as a stalled run's can, and it is left out."], "structure_from_the_learned_potential": {"cubic_cell_side_angstrom": 15.046, "positions_angstrom": {"P": [[12.907, 5.437, 6.265], [10.163, 14.764, 6.872], [1.431, 10.107, 5.611], [11.177, 5.584, 8.877], [3.59, 7.147, 14.903], [5.945, 9.512, 14.486], [6.832, 8.079, 0.913], [11.211, 13.511, 3.872], [3.114, 7.771, 3.209], [5.42, 6.341, 0.927], [5.526, 4.653, 13.566], [3.829, 9.335, 0.055], [13.099, 4.789, 9.738], [12.091, 12.441, 5.743]], "Se": [[2.236, 12.221, 5.498], [8.566, 0.571, 8.015], [12.19, 0.677, 7.047], [14.686, 10.061, 7.098], [14.228, 6.965, 5.326], [14.353, 0.405, 10.145], [5.683, 1.801, 9.129], [10.418, 12.568, 7.318], [12.795, 0.178, 3.773], [4.124, 9.666, 2.294], [0.586, 9.472, 3.737], [3.341, 4.178, 14.037], [4.143, 13.71, 13.682], [5.968, 8.172, 12.65], [14.108, 4.197, 7.779], [3.149, 8.996, 6.277], [1.977, 6.973, 1.393], [3.092, 2.563, 2.331], [4.853, 6.254, 3.103], [6.445, 2.764, 14.368], [9.463, 14.719, 4.735], [12.742, 3.82, 4.634], [14.174, 6.835, 9.826]], "Te": [[1.43, 5.48, 5.0], [2.233, 2.656, 8.03], [7.511, 3.36, 5.187], [7.808, 10.983, 5.59], [6.683, 8.441, 5.859], [6.748, 14.855, 10.958], [8.511, 3.285, 10.972], [12.651, 0.877, 1.261], [11.728, 10.073, 5.025], [12.791, 10.815, 2.334], [2.587, 0.03, 7.398], [9.201, 14.826, 1.177], [3.21, 13.443, 1.872], [6.517, 12.45, 1.775], [9.895, 5.769, 11.082], [14.87, 5.289, 14.132], [6.642, 0.32, 2.127], [5.799, 12.199, 7.889], [11.482, 14.372, 13.191], [13.898, 4.941, 1.646], [3.673, 1.509, 14.049], [12.408, 7.26, 1.866], [9.978, 10.611, 2.474], [4.98, 5.337, 7.234], [10.066, 3.563, 8.018], [11.728, 9.987, 9.288], [3.6, 0.43, 3.673], [5.657, 12.227, 4.404], [14.756, 12.252, 8.361], [1.937, 11.833, 13.991], [5.629, 9.251, 8.454], [3.486, 12.55, 9.548], [2.75, 5.083, 11.049], [0.079, 9.587, 14.112], [9.619, 5.172, 5.34], [11.988, 2.148, 12.938], [3.83, 3.607, 5.356], [10.019, 5.952, 1.361], [12.374, 8.012, 11.251], [7.904, 8.172, 9.847], [9.299, 11.268, 14.846], [5.537, 4.407, 10.958], [1.981, 9.089, 10.386], [9.208, 2.794, 13.637], [10.157, 14.041, 10.778], [8.644, 7.107, 3.583], [0.182, 13.545, 4.645], [6.828, 12.371, 12.488], [2.726, 6.319, 8.506], [0.964, 2.408, 10.582], [15.045, 10.95, 10.874], [10.826, 9.151, 14.011], [3.98, 14.824, 11.371], [5.449, 0.208, 7.142], [4.418, 10.442, 11.271], [0.154, 2.987, 4.833], [0.497, 13.716, 12.46], [10.135, 2.334, 1.789], [12.872, 11.131, 14.374], [0.584, 2.027, 1.842], [12.288, 5.331, 13.105], [0.448, 12.974, 1.939], [0.813, 1.223, 13.962], [9.731, 8.726, 7.821], [7.182, 3.305, 2.423], [9.053, 11.511, 11.018], [12.046, 1.63, 9.569], [8.304, 7.073, 14.174]]}}, "structure_relaxed_by_dft": {"cubic_cell_side_angstrom": 15.214, "positions_angstrom": {"P": [[12.935, 5.382, 6.178], [10.336, 14.874, 7.031], [1.118, 9.948, 5.617], [11.342, 5.752, 9.014], [3.353, 7.033, 15.168], [5.586, 9.279, 14.074], [6.606, 8.043, 0.437], [11.446, 13.742, 4.068], [3.239, 8.37, 3.092], [5.269, 6.352, 0.93], [5.459, 4.734, 13.786], [3.556, 9.191, 14.866], [13.225, 4.816, 9.827], [12.159, 12.516, 5.862]], "Se": [[2.315, 11.854, 5.766], [8.813, 0.531, 8.241], [12.36, 0.453, 7.124], [14.535, 10.112, 7.166], [14.134, 7.057, 5.4], [14.6, 0.497, 10.053], [5.697, 1.542, 9.442], [10.433, 12.62, 7.364], [13.04, 0.184, 4.352], [3.968, 10.079, 1.73], [0.336, 9.594, 3.685], [3.372, 3.985, 14.384], [4.318, 13.702, 13.961], [5.148, 7.981, 12.244], [14.086, 4.207, 7.801], [2.51, 8.418, 6.427], [1.908, 7.179, 1.646], [3.54, 2.991, 2.575], [4.967, 6.893, 3.141], [6.585, 2.985, 14.696], [9.625, 14.819, 4.845], [13.087, 3.769, 4.591], [14.367, 6.83, 10.084]], "Te": [[1.448, 5.988, 5.343], [2.365, 2.976, 8.052], [7.341, 3.938, 5.478], [7.843, 11.21, 5.543], [6.535, 8.771, 5.852], [6.863, 14.959, 11.12], [8.577, 3.533, 11.043], [13.666, 0.361, 1.719], [12.115, 10.187, 4.919], [12.929, 11.298, 1.64], [2.76, 0.43, 7.037], [9.915, 0.111, 0.804], [3.464, 13.796, 2.098], [6.745, 13.156, 1.672], [9.983, 6.018, 11.141], [15.078, 5.16, 14.253], [7.105, 0.934, 2.282], [5.713, 12.423, 8.0], [11.45, 14.061, 13.909], [14.08, 4.898, 1.63], [3.869, 1.291, 14.339], [12.564, 7.295, 1.705], [10.541, 9.987, 2.535], [5.085, 5.771, 7.625], [10.097, 3.84, 7.997], [11.681, 10.013, 9.275], [4.44, 0.85, 3.604], [5.763, 12.45, 4.16], [14.653, 12.427, 8.274], [1.875, 11.981, 14.217], [5.576, 9.459, 8.475], [3.425, 12.839, 9.541], [2.723, 5.002, 11.542], [0.085, 9.796, 13.849], [9.843, 5.264, 5.509], [12.176, 2.219, 12.955], [3.98, 4.233, 5.556], [10.249, 5.801, 1.946], [12.543, 8.223, 11.226], [7.793, 8.187, 9.897], [8.574, 11.052, 15.196], [5.453, 4.288, 11.244], [1.791, 9.321, 10.129], [9.063, 2.756, 13.654], [10.566, 14.04, 11.285], [8.673, 7.388, 3.495], [0.335, 13.421, 5.132], [7.176, 12.26, 12.776], [2.719, 6.3, 9.004], [1.141, 2.498, 10.655], [15.079, 11.263, 10.839], [10.05, 9.016, 14.047], [4.119, 14.802, 11.639], [5.589, 0.261, 7.211], [4.198, 10.291, 11.207], [0.394, 3.124, 4.908], [0.658, 13.959, 12.604], [11.671, 2.298, 1.164], [12.863, 11.116, 14.096], [0.98, 2.057, 2.271], [12.601, 5.002, 13.094], [0.721, 13.226, 2.349], [1.05, 0.97, 14.328], [9.664, 8.685, 7.904], [7.109, 3.805, 2.719], [9.248, 11.546, 11.138], [12.279, 1.566, 10.177], [8.225, 6.823, 14.199]]}}, "run_times": ["melt and quench on a learned NEP in LAMMPS, and an anneal on PET-MAD-S 1.6, 6 runs (98 to 105 atoms): 644 to 1,158 s each on 4 vCPUs (AMD EPYC, Intel Xeon).", "r²SCAN+rVV10 relaxation in VASP, 6 runs (98 to 105 atoms): 1,642 to 2,902 s each on 16 vCPUs (AMD EPYC, Intel Xeon).", "r²SCAN response to a field in VASP (105 atoms): 9,366 s on 16 vCPUs (AMD EPYC).", "r²SCAN+rVV10 elastic constants in VASP, 6 runs (98 to 105 atoms): 1,406 to 2,212 s each on 16 vCPUs (AMD EPYC, Intel Xeon).", "HSE06 levels in VASP, 4 runs (98 to 105 atoms): 261 to 454 s each on 16 vCPUs (AMD EPYC).", "r²SCAN optical spectrum in VASP, 4 runs (98 to 105 atoms): 839 to 1,121 s each on 16 vCPUs (AMD EPYC).", "r²SCAN response to a field in VASP, with no result, 3 runs: 97 to 141 s each on 16 vCPUs (AMD EPYC)."]}